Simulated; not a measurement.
{"formula": "HfTi2Ni4Sb4", "space_group": "I-42m", "property": "large polarons", "method": {"name": "r²SCAN, by Fröhlich's model and Feynman's solution of it, from the band masses, the Born charges and the vibrations at Γ", "program": "dft", "known_error": "In our tests on six simple semiconductors and halides, the electrons' coupling lay within 20% of the value that follows from measurements in five (listed by Devreese, arXiv:cond-mat/0004497) and was half of it in CuCl (whose measured phonon we took from memory), and holes, edges of d or f bands and compounds of Pb, Bi or Po weren't tested."}, "notes": ["Spin–orbit coupling is left out. Where an edge is made of the levels of Hf or Sb, other than s levels, it can change that carrier's mass severalfold, and the other values change with the mass.", "Masses are in electron masses, at the polar phonons' energy from each band edge, and α is the Fröhlich coupling. The model leaves out short-range forces, which can trap a carrier whatever its α.", "Here k is in the reciprocal vectors of the cell that is given."], "caution": "Some of these results are doubtful; see the notes after them.", "values": {"electron_frohlich_coupling": 0.269, "electron_polaron_binding_meV": 8.6, "electron_polaron_mass_m_e": 1.3, "hole_frohlich_coupling": null, "hole_polaron_binding_meV": null, "hole_polaron_mass_m_e": null, "mean_longitudinal_polar_phonon_meV": 32}, "structure": {"cell": {"a": 5.94, "c": 11.722}, "sites": [["Hf", "2a", 0, 0, 0], ["Ti", "4d", 0, 0.5, 0.25], ["Ni", "8i", 0.2403, 0.2403, 0.1323], ["Sb", "4c", 0, 0.5, 0], ["Sb", "4e", 0, 0, 0.263]], "relaxed_in": "r²SCAN", "starting_structure": "a calculated one from the Open Quantum Materials Database"}, "ground_state": {"method": "r²SCAN", "program": "dft", "energy_above_hull_meV_per_atom": 6, "magnetic_order": "none"}, "notes_on_the_results": {"notes": ["ε∞ is 19.26 and ε₀ is 24.1, and 1/ε∞ − 1/ε₀, as a mean over directions, is 0.0104. The longitudinal polar modes that screen most lie between 22 and 35 meV.", "Electrons, at the zone-boundary point k = (0, 0, 1): the conductivity mass is 1.2, and α uses ⟨√m⟩² = 1.5, over 2 bands. Summed over the polar modes, α is 0.27, and with a mean phonon of 32 meV the length √(ħ/2mω) is 8.9 Å. The polaron is bound by 8.6 meV, and its mass is 1.3. With the band's anisotropy, the coupling adds to the polaron's mass, to first order, as α = 0.35 would in a round band. By direction and band, the masses run from about 0.62 to 7.3 or more, so one mass stands for them only roughly.", "Holes, at Γ: the conductivity mass is 1.1, and α uses ⟨√m⟩² = 1.4, over 3 bands. Summed over the polar modes, α is 0.25, and with a mean phonon of 32 meV the length √(ħ/2mω) is 9.3 Å. The polaron is bound by 8.2 meV, and its mass is 1.1. By direction and band, the masses run from about 0.34 to 11 or more, so one mass stands for them only roughly. None of these numbers for the holes counts as a value, since in r²SCAN another valley at the zone-boundary point k = (0.5, 0.5, 0), or a flat stretch of the band, lies within 0.05 eV of their edge, and the model leaves that out.", "Each band within 0.12 eV of an edge is calculated out to 0.4 Å⁻¹ from it, and interpolated smoothly between the calculated directions. The conductivity mass is from the carriers' mean squared speed in those bands, by Boltzmann's weights. Their kT is set to two fifths of the phonons' energy, so that a parabolic band's current would be carried at that energy.", "For the coupling and the range of masses, a band is taken as a parabola in each direction, which understates α and the polaron's mass where it flattens further out. Where it doesn't reach the phonons' energy, the parabola is fitted where it comes nearest to that, and is rough. In the coupling, a split-off band counts by its Boltzmann factor at 300 K, or is left out if it's over 0.04 eV away and flat in some direction. A polaron's mass is the conductivity mass times the factor that Feynman's whole solution gives for the ellipsoid that best fits its band.", "With so narrow a calculated gap, ε∞ and a light band's mass can be far off, and the polarons' values with them.", "The remaining notes are on the crystal's structure and ground state.", "Without spin–orbit coupling, a narrow gap in r²SCAN of a compound of Sb, Te, Hg or Tl can be too wide as well as too narrow."]}, "run_times": {"this_property": ["r²SCAN DFPT Γ-point phonons, permittivity and Born charges with their ground state (11 atoms, 147 k-points, further k-points of its own for the field's response): 73 s on 16 vCPUs (Intel Xeon).", "r²SCAN single point with band energies, 5 runs (11 atoms, 147 k-points): from 30 s (bands at 4 k-points) to 74 s (bands at 49 k-points) on 4 vCPUs (Intel Xeon), summing to 4.0 min.", "r²SCAN single point with band energies (11 atoms, 147 k-points, bands at 169 k-points): 2.6 min on 4 vCPUs (Intel Xeon).", "Together these used 46 vCPU-minutes."]}}